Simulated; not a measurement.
{"formula": "C3H3AgN2O3S", "space_group": "P2_1/c", "property": "effective masses", "method": {"name": "r²SCAN+rVV10 without spin–orbit coupling or phonons, as the bare bands' conductivity masses, averaged over each edge's carriers at 300 K", "program": "The DFT code and BoltzTraP2 26.3.1", "known_error": "We have no test on bands as narrow as its holes', whose masses depend strongly on the functional, and whose real carriers often hop as small polarons, while in our tests the electrons' masses of 12 semiconductors were 8% off HSE06's."}, "notes": ["A carrier's mass is the harmonic mean over directions.", "The distance to the next band is the least at one k-point, among the states within 0.1 eV of the edge.", "A density-of-states mass gives the effective density of states at 300 K, and can lie under the conductivity mass where a band isn't parabolic.", "Values are capped at 50 mₑ. A heavier mass is only rough, and the interpolation's noise can make it far too light.", "Coordinates of k are in the reciprocal axes of the conventional cell.", "The remaining notes are on the crystal's structure and ground state.", "r²SCAN+rVV10 puts Cu's and Ag's filled d levels too high, so such a compound's gap is typically 0.6 to 1.1 eV too narrow, and can close."], "caution": "The crystal's structure or ground state is in some doubt; see the notes after the results.", "structure": {"cell": {"a": 7.039, "b": 5.471, "c": 14.291, "beta": 90.9}, "sites": [["Ag", "2a", 0, 0, 0], ["Ag", "2b", 0.5, 0, 0], ["C", "4e", 0.1558, 0.0496, 0.2086], ["C", "4e", 0.2527, 0.5907, 0.7759], ["C", "4e", 0.2854, 0.6854, 0.2337], ["O", "4e", 0.175, 0.5691, 0.9531], ["O", "4e", 0.3556, 0.2401, 0.8817], ["O", "4e", 0.5019, 0.6433, 0.9055], ["N", "4e", 0.1299, 0.5807, 0.6308], ["N", "4e", 0.2081, 0.6985, 0.1478], ["H", "4e", 0.1045, 0.2348, 0.2128], ["H", "4e", 0.2182, 0.5787, 0.0934], ["H", "4e", 0.3567, 0.5243, 0.2599], ["S", "4e", 0.3258, -0.005, 0.3886]], "relaxed_in": "r²SCAN+rVV10", "starting_structure": "a measured one from the Crystallography Open Database"}, "values": {"electron_mass_mₑ": 1.8, "electron_masses_by_direction_mₑ": {"at 31° from the normal to the bc plane": 1.4, "along b": 1.6, "at 4° from [10−1]": 3.3}, "electron_mass_within_layers_mₑ": 1.6, "electron_density_of_states_mass_mₑ": 1.8, "effective_density_of_conduction_states_at_300_K_per_cm3": 5.9e+19, "conduction_bottom_at": "zone-boundary point k = (0.5, 0, 0)", "distance_to_the_next_conduction_band_eV": 0.0, "hole_mass_mₑ": 20, "hole_masses_by_direction_mₑ": {"along b": 7.5, "at 15° from [101]": "over 50", "at 22° from [10−1]": "over 50"}, "hole_mass_within_layers_mₑ": 14, "hole_density_of_states_mass_mₑ": 15, "effective_density_of_valence_states_at_300_K_per_cm3": 1.4e+21, "valence_top_at": "zone-boundary point k = (0, 0.5, 0.5)", "distance_to_the_next_valence_band_eV": 0.0}, "ground_state": {"method": "r²SCAN+rVV10", "program": "dft", "energy_above_hull_meV_per_atom": 284, "magnetic_order": "none"}, "notes_on_the_results": {"notes": ["Holes, whose edge lies at the zone-boundary point k = (0, 0.5, 0.5): 7.48 mₑ along b, 87 at 15° from [101] and 180 at 22° from [10−1], with a harmonic mean of 19.9. Within the layers the mass runs from 7.48 mₑ along b to 90 along [101], with a harmonic mean of 13.8, or 13.0 with the heavier counted as 50. Their density-of-states mass, with all bands and valleys, is 14.5 mₑ. Two bands meet at the edge, to within 5 meV.", "The remaining notes are on the crystal's structure and ground state.", "Its volume ends 6% smaller and its cell's a ends 7% shorter than in the measured structure from which it began. The calculation leaves out thermal and zero-point expansion."]}, "run_times": {"this_property": ["r²SCAN+rVV10 single point with band energies, 6 runs (52 atoms, 24 k-points): from 16 s (bands at 35 k-points) to 70 s (bands at 320 k-points) on 16 vCPUs (AMD EPYC), summing to 5.0 min.", "BoltzTraP2, band interpolation and Boltzmann transport (52 atoms, 8 bands, 410 irreducible k-points): 10 s on 4 vCPUs (Intel Xeon).", "Together these used 81 vCPU-minutes."]}}